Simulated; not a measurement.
{"formula": "PbEuF7", "space_group": "P2_1", "property": "Bader charges", "method": {"name": "r²SCAN, with Bader's analysis of the density", "program": "our DFT code", "known_error": "In our tests on over 100 crystals, our DFT code's and VASP's mean charges of an element differed by 0.01 e in the median, and by about 0.3 e at most, in perchlorates, where our DFT code's match a calculation with all the electrons."}, "notes": ["Sites are numbered by element in the order of the structure's list, and are given only where an element's atoms differ by 0.05 e or more.", "A Bader charge is not an oxidation state: in a salt it's usually smaller, and in an alloy it also counts how the atoms share the space.", "Our own script averages the atoms' charges, and gives any maximum of the density on a bond between two like atoms of a non-metal or metalloid to those atoms.", "The values leave out spin–orbit coupling.", "The remaining notes are on the crystal's structure and ground state.", "r²SCAN puts Eu's filled 4f levels too high, which narrows the gap of a compound of divalent Eu or closes it, and its volume can be 5% too small. It also binds trivalent Eu too weakly, by about 0.6 eV for each Eu atom beyond its usual error, in our test against measurement.", "Beside the open 4f shell of trivalent Ce, Eu or Yb, the gap in r²SCAN usually opens at the 4f levels, and was 4 to 8 times too narrow in our tests on five oxides.", "With spin–orbit coupling a gap in r²SCAN is usually too narrow, so it needn't be nearer the real one than the gap without.", "r²SCAN can choose the wrong magnetic order, or give one to a crystal that really has none."], "caution": "The crystal's structure or ground state is in some doubt; see the notes after the results.", "values": {"mean_charges_e": {"Pb": 2.56, "Eu": 2.38, "F": -0.71}, "charges_of_unlike_sites_e": {"F1": -0.71, "F2": -0.7, "F3": -0.69, "F4": -0.69, "F5": -0.7, "F6": -0.69, "F7": -0.76}, "mean_basin_volumes_Å3": {"Pb": 12.9, "Eu": 14.3, "F": 15.9}}, "structure": {"cell": {"a": 6.15, "b": 5.801, "c": 8.375, "beta": 102.25}, "sites": [["Pb", "2a", 0.1892, 0, 0.2717], ["Eu", "2a", 0.344, 0.9918, 0.8113], ["F", "2a", 0.0297, 0.2239, 0.7353], ["F", "2a", 0.0888, 0.7032, 0.7337], ["F", "2a", 0.1241, 0.9857, 0.0197], ["F", "2a", 0.2426, 0.9883, 0.5226], ["F", "2a", 0.3705, 0.3058, 0.2876], ["F", "2a", 0.4693, 0.7954, 0.2893], ["F", "2a", 0.4797, 0.6965, 0.9768]], "relaxed_in": "r²SCAN", "starting_structure": "a guess, made by putting other elements into another crystal's structure, and relaxing or resizing it with learned potentials"}, "ground_state": {"method": "r²SCAN", "program": "our DFT code", "energy_above_hull_meV_per_atom": 6, "magnetic_order": "ferromagnetic", "kind_of_order_is_decided_in_this_method": false}, "notes_on_the_results": {"notes": ["The basins leave out 5% of the cell, where the density is under 0.001 electrons per bohr³.", "The remaining notes are on the crystal's structure and ground state.", "The crystal lies 6 meV per atom above another structure of this formula, one built by analogy with a form of EuSnF₇, in space group P2_1/c.", "Its Eu has a moment of about 6 μB, which marks it as trivalent, or nearly so. The real trivalent ion has no moment in its ground state, since its orbital moment, which is left out here, cancels its spin. r²SCAN also puts its one empty majority-spin 4f level at or just above the Fermi level, which closes any real gap or makes it far too narrow.", "The magnetic order is undecided, since the lowest states are too close to rank with confidence."]}, "run_times": {"this_property": ["Our DFT code, r²SCAN single point with Bader charges (18 atoms, 144 k-points, spin-polarised): 6.5 min on 16 vCPUs (Intel Xeon)."]}}